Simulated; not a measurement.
{"formula": "BaMnTeO6", "space_group": "P312", "property": "piezoelectric response", "method": {"name": "r²SCAN+U (U = 1.7 eV on Mn), from the Berry phases and stresses of strained cells, the Born charges and the vibrations at Γ, at 0 K, with those charges from Berry phases, and with the electronic permittivity in HSE06, in its magnetic order and averaged over that order's domains", "program": "dft", "known_error": "In our tests of r²SCAN on three crystals like wurtzite, d₃₃ was 2 to 20% from the measured one, and a soft crystal's coefficients, or those whose electrons' and atoms' parts largely cancel, can be much further off; none of those tests was on a magnet."}, "notes": ["Perturbation theory here doesn't take r²SCAN with spin, so the electronic permittivity, on which k² and g rest in part, is HSE06's. In our tests HSE06's electronic permittivity was 5% below the measured one in MnO, and 7 to 25% below PBEsol+U's in four oxides.", "The coefficients are the independent ones of one structural domain, in Voigt's notation, with x along a and y in the plane of a and b. e is for a held strain, and d for a free crystal. Both change sign in the inverted crystal.", "The values leave out spin–orbit coupling.", "The remaining notes are on the crystal's structure and ground state.", "In our tests on oxides, the gap in r²SCAN with a U missed measured ones by 0.5 eV on average, and was about as often too wide as too narrow.", "r²SCAN+U can choose the wrong magnetic order, or give one to a crystal that really has none."], "structure": {"cell": {"a": 5.115, "c": 5.824}, "sites": [["Ba", "1a", 0, 0, 0], ["Mn", "1d", "1/3", "2/3", 0.5], ["Te", "1f", "2/3", "1/3", 0.5], ["O", "6l", 0.0028, 0.386, 0.6854]], "relaxed_in": "r²SCAN+U (U = 1.7 eV on Mn)", "starting_structure": "a calculated one from the Alexandria database"}, "values": {"largest_longitudinal_e_C_per_m2": 0.32, "largest_longitudinal_d_pC_per_N": 3.4, "largest_shear_d_pC_per_N": 7.8, "size_of_hydrostatic_d_pC_per_N": 0.0, "largest_longitudinal_g_mV_m_per_N": 31.5, "largest_thickness_coupling_k2_percent": 0.4, "largest_shear_thickness_coupling_k2_percent": 2.0, "largest_clamped_film_e31f_C_per_m2": 0.49, "largest_harvesting_figure_GPa": 2.3, "e_C_per_m2": {"e14": -0.08, "e22": -0.32}, "d_pC_per_N": {"d14": -5.4, "d22": -3.4}, "elastic_constants_GPa": {"C11": 215, "C12": 94.2, "C13": 56.2, "C33": 130, "C44": 37.7, "C15": -17.5}}, "ground_state": {"method": "r²SCAN+U", "program": "dft", "energy_above_hull_meV_per_atom": 0, "magnetic_order": "antiferromagnetic"}, "notes_on_the_results": {"notes": ["The longitudinal e is largest in size along the lattice's [1 −1 0], at −0.32 C/m². Of that, +0.06 comes from the electrons with the atoms held, and −0.38 from the atoms' shifts, to which the vibration at 471 cm⁻¹ (77% O and 23% Mn, by kinetic energy) gives −0.27.", "A plate's most nearly longitudinal thickness vibration has a coupling k² of up to 0.4%, with the plate's normal along the lattice's [1 −1 0]. Along it, the static permittivity with the cell held is 12.0, and the stiffness against stretching is 215 GPa. A shear thickness vibration's k² is up to 2.0%, with the normal along (x, y, z) = (−0.92, 0.00, 0.40). Its motion is along (x, y, z) = (0.00, 1.00, 0.00), with an e of 0.30 C/m² in size and a stiffness at zero field of 43.9 GPa. The static permittivity along that normal is 11.3.", "In a film that its substrate holds in the plane, the transverse coefficient e₃₁,f, which is the charge on its faces for a stretch in the plane, is up to 0.49 C/m² in size, with the film's normal along the lattice's [1 −1 0]. With that normal, e₃₁,f is +0.49 C/m² for a stretch along (x, y, z) = (0.48, 0.84, −0.26), against +0.05 for one across that. Of the +0.49, −0.15 comes from the electrons with the atoms held, and +0.64 from the atoms' shifts, which follow the vibration at 471 cm⁻¹ (77% O and 23% Mn, by kinetic energy). The harvesting figure e₃₁,f²/ε is up to 2.3 GPa, with the normal along the lattice's [1 −1 0], where the film's relative permittivity is 12.1.", "In size, the largest longitudinal d is 3.4 pC/N, along the lattice's [1 −1 0]. The largest voltage coefficient g of a plate with electrodes on its faces, which is d over the free crystal's permittivity, both along its normal, is 31.5 mV m/N, along the lattice's [1 −1 0]. The largest shear coefficient of any cut is 7.8 pC/N in size, with the field along (x, y, z) = (−0.94, 0.00, 0.33), and the shear in a plane that contains the field. The crystal isn't polar, so an equal pressure on all sides gives no polarisation.", "For comparison, the crystal was relaxed again and calculated wholly in PBEsol, with a U of 3.9 eV on Mn. Its volume there is 0.7% smaller. Its gap on the k-mesh is then 2.47 eV. That gives a largest longitudinal e of 0.29 C/m² and d of 3.5 pC/N. That relaxation, and any run in PBEsol with phonons or Berry phases, count in this record's times, but not in its values."]}, "run_times": {"this_property": ["r²SCAN+U finite-difference Γ-point phonons with their ground state (18 atoms, 60 k-points, spin-polarised): 4.9 min on 16 vCPUs (AMD EPYC).", "r²SCAN+U single point with Berry-phase polarisation, 37 runs (18 atoms, spin-polarised): from 10 s (75 k-points) to 39 s (120 k-points) on 16 vCPUs (AMD EPYC), summing to 15 min.", "HSE06 single point (18 atoms, 18 k-points, spin-polarised): 23 s on 16 vCPUs (AMD EPYC).", "HSE06 DFPT permittivity and Born charges with their ground state (18 atoms, 18 k-points, further k-points of its own for the field's response, spin-polarised): 2.4 min on 32 vCPUs (AMD EPYC).", "PBEsol+U single point (18 atoms, 36 k-points, spin-polarised): 12 s on 4 vCPUs (AMD EPYC 9R45).", "PBEsol+U single point (18 atoms, 150 k-points, spin-polarised): 21 s on 16 vCPUs (AMD EPYC).", "PBEsol+U relaxation (18 atoms, 36 k-points, spin-polarised, 6 steps): 13 s on 16 vCPUs (AMD EPYC).", "PBEsol+U single point with band energies (18 atoms, 150 k-points, bands at 67 k-points, spin-polarised): 1.7 min on 4 vCPUs (Intel Xeon 6975P-C).", "PBEsol+U single point with band energies (18 atoms, 150 k-points, bands at 12 k-points, spin-polarised): 17 s on 16 vCPUs (AMD EPYC).", "PBEsol+U DFPT Γ-point phonons, permittivity and Born charges with their ground state (18 atoms, 60 k-points, further k-points of its own for the field's response, spin-polarised): 84 s on 16 vCPUs (AMD EPYC).", "PBEsol+U single point with Berry-phase polarisation, 5 runs (18 atoms, 75 k-points, spin-polarised): 20 to 23 s each on 4 vCPUs (AMD EPYC), summing to 1.8 min.", "PBEsol+U single point with Berry-phase polarisation, 4 runs (18 atoms, 75 k-points, spin-polarised): 7 to 14 s each on 16 vCPUs (AMD EPYC), summing to 46 s.", "Together these used 7.7 vCPU-hours."]}}